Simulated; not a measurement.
{"formula": "Pd7AsP2", "space_group": "I4/mmm", "property": "optical response and colour of a metal", "method": {"name": "r²SCAN", "program": "dft", "known_error": "In our tests on 21 metals, its reflectance near 633 nm missed the measured one by 4 percentage points in the median, but by 19 to 28 in copper, TiN and AuAl₂, and in an earlier test by 38 in VN."}, "notes": ["The spectrum is that of independent particles, without local fields or spin–orbit coupling. The free electrons' damping isn't calculated, but taken as 0.1 eV. The transitions between bands are smeared by 0.1 eV, and their lifetimes, which would smooth peaks and dips, are left out.", "A reflectance is a flat surface's at normal incidence, and the colour is that of its mirror reflection in daylight. They and ε are means over polarisations. The film is free-standing and has that mean ε, and the sunlight is AM1.5G. The sphere is far smaller than the wavelength, and a value for a range is a mean over photon energy.", "The lowest plasmon is taken as the first energy at which ε₁ rises through zero with an ε₂ under 2, or under 5 if that zero is sharp. The strongest peak of energy loss can lie far higher. Over 8 eV ε₁ often grazes zero, so the plasmon can be many eV wide, and another zero could have counted. Its energy hasn't been tested against measurement."], "values": {"unscreened_plasma_energy_of_free_electrons_eV": 3.8, "least_unscreened_plasma_energy_over_polarisations_eV": 1.58, "polarisation_of_plasmon_and_onset": "across c", "lowest_plasmon_eV": 16.81, "interband_onset_eV": null, "reflectance_percent": {"450 nm": 48, "550 nm": 54, "633 nm": 56, "650 nm": 56}, "permittivity_at_633_nm": {"ε1": -3.3, "ε2": 18}, "interband_ε2": {"0.5 eV": 54, "0.75 eV": 80, "1 eV": 51, "1.25 eV": 34, "1.5 eV": 22, "2 eV": 18, "3 eV": 12, "5 eV": 6.8}, "plasmonic_quality_−ε1/ε2_at_633_nm": 0.18, "colour_CIELAB": {"L*": 79, "a*": 0, "b*": 7, "C*": 7}, "sunlight_absorbed_by_an_opaque_piece_percent": 39, "daylight_through_a_10_nm_film_percent": 28, "width_of_hyperbolic_range_eV": 0.05, "absorption_of_a_small_sphere_in_water_um2_per_um3": {"400 to 700 nm": 19, "700 to 1350 nm": 5.2}, "mean_interband_ε2_from_800_to_2500_nm": 48}, "structure": {"cell": {"a": 3.95, "c": 19.533}, "sites": [["Pd", "2a", 0, 0, 0], ["Pd", "4d", 0, 0.5, 0.25], ["Pd", "8g", 0, 0.5, 0.1052], ["As", "2b", 0, 0, 0.5], ["P", "4e", 0, 0, 0.1718]], "relaxed_in": "r²SCAN", "starting_structure": "a calculated one from the Alexandria database"}, "ground_state": {"method": "r²SCAN", "program": "dft", "energy_above_hull_meV_per_atom": 76, "magnetic_order": "none"}, "notes_on_the_results": {"notes": ["The free electrons' plasma energy is 3.80 eV (4.5 across c and 1.6 along c). The plasmon is given for light polarised across c, where the crystal conducts best. That polarisation's ε₁ first rises through zero at 3.99 eV, but with an ε₂ of 9.1 that is too damped to count as a plasmon. The lowest zero that is sharp, or has little loss, is the plasmon at 16.81 eV.", "Up to 8 eV, the mean ε₂ of the transitions between bands has a local peak of 81 at 0.8 eV. For light polarised across c, the ε₂ of the transitions between bands is already over 1 at 0.3 eV, the lowest energy that is looked at, so no onset is given. A clear window, in which it stays under 1 just above the plasmon, is looked for only where the plasmon lies under 5 eV.", "At 633 nm, depending on the polarisation, it reflects 55% across c and 59% along c, a contrast of 4 points.", "The absorption of a small sphere of it in water has no strong, clear peak between 0.5 and 5 eV, but rises to 69 μm² per μm³ by 5 eV. The sphere's plasmon needs ε₁ near −3.5 and a small ε₂.", "From 0.34 eV to 0.39 eV the crystal is hyperbolic: ε₁ is negative for one polarisation and positive for another, and in both larger in size than ε₂. The loss matters least at 0.36 eV, where ε is −117 + 109i across c and 59 + 54i along c. Its lower end is set by the positive ε₁, and just beyond it ε is 56 + 57i along c. Its upper end is set by the negative ε₁, and just beyond it ε is −91 + 92i across c."]}, "run_times": {"this_property": ["r²SCAN single point with independent-particle optics (10 atoms, 512 k-points, 162 bands, k·p interpolation between the k-points): 1.7 min on 4 vCPUs (AMD EPYC)."]}}